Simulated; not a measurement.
{"formula": "Mn2Ru3Ga", "space_group": "Cmmm", "property": "orbital make-up of the electronic states", "method": {"name": "r²SCAN, with Löwdin's projections of the states", "program": "our DFT code", "known_error": "In our tests on 61 crystals, our DFT code and VASP agreed within 0.05 eV on a centre and 1 point on a share nine times in ten, but another choice of orbitals often changes a share by 10 to 60% of itself, and typically moves a centre by 0.1 eV, or by 0.3 for an early metal's d and 0.7 for a metal's p."}, "notes": ["Our DFT code projects the states on free atoms' orbitals, made orthogonal by Löwdin's method, and our own script averages over energy, so counts and shares are approximate.", "A shell's centre is the mean energy of the middle 80% of its filled states, over all its element's atoms, and its marks are the means around their 10% and 90% points. Its count includes its share of the bonds, so a formally empty shell has one too.", "Energies are from the Fermi level, and states are counted down to −12 eV, or −17 for Ga 4s and Ga 4p. A shell may have gaps between its marks, so its centre is a mean and needn't be a level. Weight in a distant band can pull a mark far out, and the centre too.", "Densities of states are of both spins, and are converged to about 5%, except beside narrow peaks and in dips. Those at the Fermi level are averaged over about 0.1 eV, so beside a steep edge they take in its tail.", "The rest of the states lies in shells that aren't named, such as most elements' outer s, or in no orbital, as between the atoms. Most metals' empty p shells aren't projected on, so their neighbours' counts and shares take in part of that weight.", "The remaining notes are on the crystal's structure and ground state.", "r²SCAN can give a metal moments that are too large, or that the real one lacks, and can choose the wrong order.", "r²SCAN's large moments on Mn made several metals' volumes over 5% too large in our tests."], "values": {"filled_shells": {"Mn 3d": {"electrons_per_atom": 5.5, "centre_eV": -2.8, "lower_mark_eV": -4.7, "upper_mark_eV": -0.9}, "Ru 4d": {"electrons_per_atom": 7.4, "centre_eV": -2.49, "lower_mark_eV": -4.8, "upper_mark_eV": -0.6}, "Ga 4s": {"electrons_per_atom": 1.1, "centre_eV": -7.34, "lower_mark_eV": -9.1, "upper_mark_eV": -2.8}, "Ga 4p": {"electrons_per_atom": 2.3, "centre_eV": -3.65, "lower_mark_eV": -6.5, "upper_mark_eV": -0.9}}, "states_at_the_fermi_level_per_eV_per_atom": 0.7, "mean_states_per_eV_per_atom_in_ranges_from_the_fermi_level": {"−1.5 to 0 eV": 1.19, "−0.3 to 0 eV": 0.7, "0 to 0.3 eV": 0.51, "0 to 1.5 eV": 0.56}, "shares_at_the_fermi_level_percent": {"Ru 4d": 64, "Mn 3d": 22, "Ga 4p": 4, "Ga 4s": 1, "the rest": 10}, "states_at_the_fermi_level_per_eV_per_atom_of_its_element": {"Mn 3d": 0.46, "Ru 4d": 0.9, "Ga 4s": 0.027, "Ga 4p": 0.15}}, "structure": {"cell": {"a": 4.21, "b": 12.629, "c": 3.019}, "sites": [["Mn", "4i", 0, 0.3319, 0], ["Ru", "2c", 0.5, 0, 0.5], ["Ru", "4j", 0, 0.1673, 0.5], ["Ga", "2a", 0, 0, 0]], "relaxed_in": "r²SCAN", "starting_structure": "a calculated one from the Alexandria database"}, "ground_state": {"method": "r²SCAN", "program": "our DFT code", "energy_above_hull_meV_per_atom": 31, "magnetic_order": "antiferromagnetic"}, "notes_on_the_results": {"notes": ["Within 1.5 eV of the Fermi level the density of states, per eV and atom and averaged over about 0.1 eV, is highest (1.69) at −1.05 eV. It stays above half of that from −2.43 to −0.38 eV, which reaches beyond those 1.5 eV. Within 1.5 eV of the Fermi level it is lowest (0.35) at the upper end of that range."]}, "run_times": {"this_property": ["Our DFT code, r²SCAN single point with density of states (12 atoms, 324 k-points, 2,112-point k-mesh for the density of states, spin-polarised): 51 s on 16 vCPUs (AMD EPYC)."]}}